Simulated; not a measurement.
{"film": "amorphous Ga–Zn oxide (Ga:Zn = 1:2)", "defect": "none", "method": "Plane-wave PAW DFT in VASP 6.6.1, with the potentials In_d, Ga_d_GW, Zn, O and H, at 450 eV, in a periodic amorphous cell of about 72 metal atoms, made self-consistent at the one k-point (¼, ¼, ¼). Each run begins with a rough one in PBEsol, which in a charged cell gives a BRMIX warning, as it starts from neutral atoms. Every run is a single point at a structure that r²SCAN relaxed in our DFT code, in a cell that a learned potential had quenched. r²SCAN and LAK are meta-GGAs, and HSE06 is a screened hybrid. A shift is a core electron's binding energy, as XPS sees it, less its element's mean in the perfect cell. An initial-state shift has no hole, and is that of the depth of r²SCAN's 1s level, for the metals too. A shift with the hole comes from the cost in total energy of taking an electron from one atom's O 1s, In 3d, Ga 2p or Zn 2p shell and out of the cell, while the valence electrons relax, without spin, and the atoms and the other core electrons are held. That cost less the 1s level's depth is set against its mean over eight O, or two atoms of that metal, drawn at random from the perfect cell, and the difference is added to the initial-state shift. So a cell's drawn atoms of one element have the same mean shift in every method, and the methods' agreement on the metals is partly by construction. The crystals were relaxed in r²SCAN in VASP, and then run likewise. In, Ga and Zn count as bonded to O within 2.65, 2.35 and 2.5 Å, and to H within 2.45, 2.2 and 2.25, and H to O within 1.3.", "film's_making": "The film is modelled by 7 cubic, periodic and stoichiometric cells of 156 atoms, with no surface and no hydrogen of their own. A learned potential cooled each from a melt, at 30 K/ps from 1,900 to 700 K, at no pressure. Most compositions were cooled more slowly, but those like this one then tend to crystallise. 1 more of this film's cells was dropped for beginning to crystallise. r²SCAN relaxed the cells to zero pressure, though a cube keeps a shear stress of about 1 GPa, and aged them: it put a vacancy (neutral, and +2) or a proton at each O, or a hydride beside each metal atom, relaxed, undid that and relaxed again, and kept any form that was over 0.04 eV lower with no O–O or metal–metal bond. A wider search can still find lower ones. A sputtered or ALD film isn't made so, and its structure may differ.", "known_errors": "An initial-state shift can have the wrong sign beside a defect: in our first 450 or so defects, r²SCAN's hole added 0.4 to 1.0 eV at a hydroxyl, and took 0.3 to 1.0 eV from a metal with trapped electrons, 0.2 ± 0.1 from a hydride's metal and 0.1 ± 0.2 from an O beside a vacancy. Beside a charged defect that was alone, with no free carriers, the shifts would be roughly 0.2 eV higher for each positive charge and lower for each negative one, which can be 100% of them, and that isn't added. The few drawn atoms leave the zero of the shifts with a hole unsure by about 0.04 eV, or 8% of a shift of 0.5 eV. In five defects' cells, a cutoff of 600 eV or four k-points moved r²SCAN's shifts by at most 0.01 eV, or 2% of their mean size. Between gases, such shifts were within about 5% of those of PySCF with all electrons, though each metal had only two or three gases. No larger cell was tried, and no second code has repeated a film.", "lab_check": "Against hydroxyls' measured O 1s shifts in eight crystalline hydroxides and oxyhydroxides, r²SCAN's were 14% (0.16 eV) off on average, mostly too small, which passes our bar of 25%. LAK's and HSE06's were 12% off. In amorphous InGaZnO₄, ZnGa₂O₄ and ZnAl₂O₄, seven separations of O 1s from a metal's line, less the same in that metal's own oxide, were 92% (0.23 eV) off in r²SCAN, which misses that bar, though the sources themselves scatter by 0.1 to 0.3 eV. The shifts of metal–metal bonds in GaSe and InSe had the right sign and were 33% too small, but are too few for a test. No shift at a vacancy or a hydride was checked.", "series": "XPS shifts: perfect cells of amorphous Ga–Zn oxide (Ga:Zn = 1:2)", "cell": {"name": "cell 7", "atoms": "Ga24 Zn48 O84", "side_Å": 12.62, "film's_density_g/cm³": 5.14}, "atoms": [{"line": "Ga 2p of atom 8", "neighbours": "O at 1.80, 1.84, 1.85 and 1.85 Å; nearest metal Ga at 3.09 Å", "initial-state_shift_in_r²SCAN_eV": -0.13, "shift_with_the_hole_eV": {"r²SCAN": -0.08, "LAK": -0.1, "HSE06": -0.09}}, {"line": "Ga 2p of atom 18", "neighbours": "O at 1.83, 1.87, 1.89 and 1.93 Å; nearest metal Zn at 2.76 Å", "initial-state_shift_in_r²SCAN_eV": 0.45, "shift_with_the_hole_eV": {"r²SCAN": 0.39, "LAK": 0.42, "HSE06": 0.41}}, {"line": "Zn 2p of atom 60", "neighbours": "O at 1.96, 2.03, 2.09, 2.19 and 2.42 Å; nearest metal Zn at 2.79 Å", "initial-state_shift_in_r²SCAN_eV": 0.2, "shift_with_the_hole_eV": {"r²SCAN": 0.29, "LAK": 0.32, "HSE06": 0.29}}, {"line": "Zn 2p of atom 70", "neighbours": "O at 1.89, 1.95, 1.95 and 2.02 Å; nearest metal Zn at 2.75 Å", "initial-state_shift_in_r²SCAN_eV": 0.27, "shift_with_the_hole_eV": {"r²SCAN": 0.18, "LAK": 0.14, "HSE06": 0.18}}, {"line": "O 1s of atom 73", "neighbours_(and_how_many_O_each_metal_has)": "Ga at 1.88 Å (4 O), Zn at 1.97 Å (4 O), Zn at 2.02 Å (4 O), Zn at 2.42 Å (5 O)", "initial-state_shift_in_r²SCAN_eV": -0.19, "shift_with_the_hole_eV": {"r²SCAN": -0.27, "LAK": -0.25, "HSE06": -0.27}}, {"line": "O 1s of atom 76", "neighbours_(and_how_many_O_each_metal_has)": "Ga at 1.87 Å (4 O), Zn at 2.00 Å (4 O), Zn at 2.05 Å (4 O), Zn at 2.13 Å (4 O)", "initial-state_shift_in_r²SCAN_eV": -0.07, "shift_with_the_hole_eV": {"r²SCAN": -0.11, "LAK": -0.13, "HSE06": -0.12}}, {"line": "O 1s of atom 96", "neighbours_(and_how_many_O_each_metal_has)": "Zn at 1.91 Å (4 O), Zn at 1.94 Å (4 O), Zn at 1.96 Å (4 O), Ga at 2.05 Å (4 O)", "initial-state_shift_in_r²SCAN_eV": 0.3, "shift_with_the_hole_eV": {"r²SCAN": 0.33, "LAK": 0.32, "HSE06": 0.31}}, {"line": "O 1s of atom 115", "neighbours_(and_how_many_O_each_metal_has)": "Zn at 1.91 Å (4 O), Zn at 1.93 Å (4 O), Zn at 2.02 Å (4 O), Zn at 2.03 Å (4 O)", "initial-state_shift_in_r²SCAN_eV": -0.43, "shift_with_the_hole_eV": {"r²SCAN": -0.43, "LAK": -0.46, "HSE06": -0.47}}, {"line": "O 1s of atom 137", "neighbours_(and_how_many_O_each_metal_has)": "Zn at 1.92 Å (3 O), Zn at 1.98 Å (4 O), Zn at 1.99 Å (4 O), Zn at 2.04 Å (4 O)", "initial-state_shift_in_r²SCAN_eV": 0.44, "shift_with_the_hole_eV": {"r²SCAN": 0.34, "LAK": 0.34, "HSE06": 0.34}}, {"line": "O 1s of atom 145", "neighbours_(and_how_many_O_each_metal_has)": "Ga at 1.87 Å (4 O), Ga at 1.89 Å (4 O), Zn at 2.08 Å (4 O), Zn at 2.10 Å (4 O)", "initial-state_shift_in_r²SCAN_eV": 0.72, "shift_with_the_hole_eV": {"r²SCAN": 0.9, "LAK": 0.91, "HSE06": 0.94}}, {"line": "O 1s of atom 146", "neighbours_(and_how_many_O_each_metal_has)": "Ga at 1.92 Å (4 O), Zn at 1.99 Å (4 O), Zn at 2.00 Å (4 O), Zn at 2.01 Å (4 O)", "initial-state_shift_in_r²SCAN_eV": 0.17, "shift_with_the_hole_eV": {"r²SCAN": 0.19, "LAK": 0.18, "HSE06": 0.18}}, {"line": "O 1s of atom 150", "neighbours_(and_how_many_O_each_metal_has)": "Ga at 1.89 Å (4 O), Ga at 1.90 Å (4 O), Zn at 2.07 Å (4 O)", "initial-state_shift_in_r²SCAN_eV": 0.26, "shift_with_the_hole_eV": {"r²SCAN": 0.26, "LAK": 0.29, "HSE06": 0.29}}], "initial-state_shifts_of_all_its_atoms_in_r²SCAN_eV": {"Ga": {"atoms": 24, "standard_deviation": 0.3, "least": -0.48, "most": 0.58, "mean_by_neighbours,_where_three_or_more_have_them": {"the 23 with 4 O": 0.01}}, "Zn": {"atoms": 48, "standard_deviation": 0.31, "least": -0.78, "most": 0.62, "mean_by_neighbours,_where_three_or_more_have_them": {"the 45 with 4 O": -0.03}}, "O": {"atoms": 84, "standard_deviation": 0.41, "least": -0.96, "most": 1.23, "mean_by_neighbours,_where_three_or_more_have_them": {"the 16 with Ga2Zn": 0.05, "the 7 with Ga2Zn2": 0.53, "the 28 with GaZn2": -0.27, "the 20 with GaZn3": 0.3, "the 3 with Zn3": -0.87, "the 9 with Zn4": -0.07}}}, "mean_binding_energy_of_O_1s_less_a_metal_line's,_less_the_same_in_its_crystalline_oxide_eV": {"Ga 2p, against β-Ga₂O₃": {"r²SCAN": -0.21, "LAK": -0.21, "HSE06": -0.23}, "Zn 2p, against ZnO": {"r²SCAN": -0.31, "LAK": -0.32, "HSE06": -0.3}}, "mean_seconds_for_one_hole_on_16_vCPUs,_with_the_last_two_starting_from_r²SCAN's_orbitals": {"the start in PBEsol": 226, "r²SCAN": 302, "LAK": 328, "HSE06": 2425}, "run_times": ["r²SCAN ground state, with core levels and field gradients, in VASP (156 atoms): 470 s on 16 vCPUs (AMD EPYC).", "single points with a core hole in r²SCAN, then LAK, then HSE06, in VASP, 12 runs (156 atoms): 2,118 to 4,308 s each on 16 vCPUs (AMD EPYC, Intel Xeon).", "LAK ground state, with core levels and field gradients, in VASP (156 atoms): 529 s on 16 vCPUs (AMD EPYC).", "HSE06 ground state, with core levels and field gradients, in VASP (156 atoms): 2,957 s on 16 vCPUs (Intel Xeon)."]}